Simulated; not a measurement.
{"formula": "CaCuZnSi2", "space_group": "I-4m2", "property": "relaxed structure and formation energy", "method": {"name": "r²SCAN", "program": "dft", "known_error": "On alloys and other crystals with few anions or none in our tests, it missed measured formation enthalpies by 0.05 eV per atom and volumes by 1.5% on average. Its competing phases and elements may have used one too. Put on one zero, their energies agreed within 0.13 meV per atom in nine of ten, but about one magnetic run in fifty ended in another state."}, "notes": ["A learned potential took the relaxation's first steps, and DFT finished it. No distortion of lower symmetry was looked for, except any that an order of spins or orbitals brings, so the crystal may be unstable against one.", "The hull is built from a list of measured and predicted phases of these elements, in the same method. Most of those were relaxed by a learned potential and then loosely by DFT, which in a few left the potential's cell as it was.", "In our tests the cohesive energies of 22 transition metals missed by 0.4 eV per atom on average, and a compound carries its elements' errors in proportion.", "The states at the Fermi level are averaged over about 0.1 eV.", "The formation energy is relative to fcc Ca, fcc Cu, hcp Zn and diamond Si.", "Our list of phases has no other structure of this formula, so none was compared."], "structure": {"cell": {"a": 4.061, "c": 10.181}, "sites": [["Ca", "2a", 0, 0, 0], ["Cu", "2c", 0, 0.5, 0.25], ["Zn", "2d", 0, 0.5, 0.75], ["Si", "4e", 0, 0, 0.3847]], "relaxed_in": "r²SCAN", "before_relaxation": {"source": "a calculated one from the Open Quantum Materials Database", "space_group": "I-4m2", "cell": {"a": 4.072, "c": 10.197}, "sites": [["Ca", "2a", 0, 0, 0], ["Cu", "2c", 0, 0.5, 0.25], ["Zn", "2d", 0, 0.5, 0.75], ["Si", "4e", 0, 0, 0.3854]]}}, "values": {"formation_energy_eV_per_atom": -0.411, "energy_above_hull_meV_per_atom": 0, "cohesive_energy_eV_per_atom": 3.77, "band_gap_eV": 0.0, "states_at_fermi_level_per_eV_per_atom": 0.2, "unenhanced_sommerfeld_coefficient_mJ_per_K2_per_mol_of_atoms": 0.48, "density_g_per_cm3": 4.45, "volume_Å3_per_atom": 16.79, "magnetic_order": "none", "dimensions_of_bonding": 3, "is_polar": false, "nearest_neighbours_Å": {"Si–Si": 2.35, "Cu–Si": 2.45, "Zn–Si": 2.45, "Ca–Si": 3.1}, "neighbours": {"Ca": "8 Si at 3.10 Å, 4 Cu at 3.26 Å and 4 Zn at 3.26 Å", "Cu": "4 Si at 2.45 Å, 4 Zn at 2.87 Å and 4 Ca at 3.26 Å", "Zn": "4 Si at 2.45 Å, 4 Cu at 2.87 Å and 4 Ca at 3.26 Å", "Si": "1 Si at 2.35 Å, 2 Cu at 2.45 Å, 2 Zn at 2.45 Å and 4 Ca at 3.10 Å"}, "lowest_mixture_of_other_formulas": [{"formula": "CaCu2Si2", "space_group": "I4/mmm", "share_of_atoms": 0.467, "formation_energy_eV_per_atom": -0.432, "structure_is_from": "the Materials Project"}, {"formula": "Ca2Zn5Si3", "space_group": "P4mm", "share_of_atoms": 0.4, "formation_energy_eV_per_atom": -0.361, "structure_is_by_analogy": true}, {"formula": "Ca2CuSi3", "space_group": "Fmmm", "share_of_atoms": 0.08, "formation_energy_eV_per_atom": -0.568, "structure_is_by_analogy": true}, {"formula": "Si", "share_of_atoms": 0.053}], "energy_above_that_mixture_meV_per_atom": -20}, "notes_on_the_results": {"notes": ["The relaxed crystal is itself among the listed phases, one from Alexandria.", "No lower state came from starting with parallel spins."]}, "run_times": {"relaxation_and_ground_state": ["The learned potential PET-MAD, first guess at the structure, which DFT may not use (5 atoms): 14 s on 4 vCPUs (AMD EPYC).", "r²SCAN single point, 5 runs (5 atoms): from 8 s (128 k-points, spin-polarised) to 14 s (1,125 k-points) on 4 vCPUs (AMD EPYC), summing to 53 s.", "r²SCAN relaxation, 2 runs (5 atoms): 13 s (512 k-points, 5 steps) and 19 s (1,125 k-points, 3 steps) on 4 vCPUs (AMD EPYC).", "r²SCAN single point with band energies (5 atoms, 512 k-points, bands at 284 k-points): 21 s on 4 vCPUs (AMD EPYC).", "Together these used 8.0 vCPU-minutes."]}}